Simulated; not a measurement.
{"formula": "Ta3W4Mo", "space_group": "P4/mmm", "property": "relaxed structure and formation energy", "method": {"name": "r²SCAN", "program": "dft", "known_error": "On alloys and other crystals with few anions or none in our tests, it missed measured formation enthalpies by 0.05 eV per atom and volumes by 1.5% on average. Its competing phases and elements may have used any of our builds. Put on one zero, their energies agreed within 0.13 meV per atom in nine of ten, but about one magnetic run in fifty ended in another state."}, "notes": ["A learned potential took the relaxation's first steps, and DFT finished it. No distortion of lower symmetry was looked for, except any that an order of spins or orbitals brings, so the crystal may be unstable against one.", "The values with spin–orbit coupling rest on a further run, with no atom moved. All the others leave it out.", "The hull is built from a list of measured and predicted phases of these elements, in the same method. Most of those were relaxed by a learned potential and then loosely by DFT, which in a few left the potential's cell as it was.", "In our tests the cohesive energies of 22 transition metals missed by 0.4 eV per atom on average, and a compound carries its elements' errors in proportion.", "The states at the Fermi level are averaged over about 0.1 eV.", "A label such as Ta1 counts that element's sites, in the structure's order.", "The formation energy is relative to bcc Ta, bcc W and bcc Mo.", "Our list of phases has no other structure of this formula, so none was compared."], "structure": {"cell": {"a": 3.206, "c": 12.861}, "sites": [["Ta", "1a", 0, 0, 0], ["Ta", "2g", 0, 0, 0.2515], ["W", "2h", 0.5, 0.5, 0.1266], ["W", "2h", 0.5, 0.5, 0.3795], ["Mo", "1b", 0, 0, 0.5]], "relaxed_in": "r²SCAN", "before_relaxation": {"source": "a calculated one from the Alexandria database", "space_group": "P4/mmm", "cell": {"a": 3.222, "c": 12.917}, "sites": [["Ta", "1a", 0, 0, 0], ["Ta", "2g", 0, 0, 0.2517], ["W", "2h", 0.5, 0.5, 0.1266], ["W", "2h", 0.5, 0.5, 0.3794], ["Mo", "1b", 0, 0, 0.5]]}}, "values": {"formation_energy_eV_per_atom": -0.102, "energy_above_hull_meV_per_atom": 38, "cohesive_energy_eV_per_atom": 7.77, "band_gap_eV": 0.0, "states_at_fermi_level_per_eV_per_atom": 0.46, "unenhanced_sommerfeld_coefficient_mJ_per_K2_per_mol_of_atoms": 1.09, "density_g_per_cm3": 17.26, "volume_Å3_per_atom": 16.52, "magnetic_order": "none", "formation_energy_with_spin_orbit_eV_per_atom": -0.099, "band_gap_with_spin_orbit_eV": 0.0, "states_at_fermi_level_with_spin_orbit_per_eV_per_atom": 0.45, "dimensions_of_bonding": 3, "is_polar": false, "nearest_neighbours_Å": {"W–Mo": 2.75, "Ta–W": 2.78}, "neighbours": {"Ta1": "8 W at 2.79 Å and 6 Ta (4 at 3.21 and 2 at 3.23 Å)", "Ta2": "8 W (4 at 2.78 and 4 at 2.80 Å), 1 Mo at 3.20 Å and 5 Ta (4 at 3.21 and 1 at 3.23 Å)", "W1": "8 Ta (4 at 2.78 and 4 at 2.79 Å) and 6 W (4 at 3.21, 1 at 3.25 and 1 at 3.26 Å)", "W2": "4 Mo at 2.75 Å, 4 Ta at 2.80 Å and 6 W (1 at 3.10, 4 at 3.21 and 1 at 3.25 Å)", "Mo": "8 W at 2.75 Å, 2 Ta at 3.20 Å and 4 Mo at 3.21 Å"}, "lowest_mixture_of_other_formulas": [{"formula": "TaW2", "space_group": "I4/mmm", "share_of_atoms": 0.469, "formation_energy_eV_per_atom": -0.119, "structure_is_from": "OQMD"}, {"formula": "Ta4W4Mo", "space_group": "P-3m1", "share_of_atoms": 0.281, "formation_energy_eV_per_atom": -0.137, "structure_is_from": "our own calculations"}, {"formula": "Ta3W2Mo3", "space_group": "Immm", "share_of_atoms": 0.25, "formation_energy_eV_per_atom": -0.181, "structure_is_by_analogy": true}], "energy_above_that_mixture_meV_per_atom": 38}, "notes_on_the_results": {"notes": ["No lower state came from starting with parallel spins."]}, "run_times": {"relaxation_and_ground_state": ["The learned potential PET-MAD, first guess at the structure, which DFT may not use (8 atoms): 12 s on 4 vCPUs (AMD EPYC).", "r²SCAN single point, 5 runs (8 atoms): from 8 s (64 k-points, spin-polarised) to 13 s (676 k-points) on 4 vCPUs, summing to 53 s.", "r²SCAN relaxation (8 atoms, 256 k-points, 4 steps): 11 s on 4 vCPUs (AMD EPYC).", "r²SCAN single point with band energies (8 atoms, 324 k-points, bands at 175 k-points): 20 s on 4 vCPUs (Intel Xeon).", "r²SCAN single point with density of states (8 atoms, 243 k-points, 1,944-point k-mesh for the density of states): 23 s on 4 vCPUs (AMD EPYC).", "r²SCAN+SOC single point with density of states (8 atoms, 243 k-points, 1,944-point k-mesh for the density of states): 25 s on 16 vCPUs (Intel Xeon).", "Together these used 15 vCPU-minutes."]}}